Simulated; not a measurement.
{"material": "amorphous Ge₁₁Se₅₂Te₃₇", "family": "selector and phase-change alloys", "design": {"base": "Se", "second": "Te", "second_percent": 37, "third": "Ge", "third_percent": 11, "fourth": null, "fourth_percent": 0}, "nominal_atomic_percent": {"Ge": 11.0, "Se": 52.0, "Te": 37.0}, "method": "One cell of this glass, which learned potentials quenched from the melt and DFT then relaxed. One cell's values scatter about the glass's. The melts were cooled under a load, which was chosen to bring six trial glasses near their measured densities. So fast a quench leaves more disorder than a real glass has, and the composition may really crystallise or unmix. VASP then calculated the cells in r²SCAN+rVV10 at one k-point, without spin. A cell counts as relaxed if no force is over 0.15 eV/Å. A learned potential proposes how the ions follow a strain or a field, and directions in which it slides are pinned. That can leave one cell's modulus a fifth too high. The moduli are Voigt's averages, an upper bound. Neighbours are counted within 0.4 Å of the sum of their covalent radii but not across four-membered rings, and their means are over the atoms. The mean bond length averages each kind of bond's median. The formation energy is from the elements' crystals and molecules, whose runs had their own cutoff and k-meshes, with no correction. The electrons' responses are plain r²SCAN's. The spectrum is of independent electrons on a finer mesh, with the empty bands raised by HSE06's shift. Tauc's line is fitted where α is 100,000 to 400,000 per cm. The index is at 1550 nm, from that spectrum alone. The index leaves out the defects' absorption, below the Tauc gap or under 0.25 eV in r²SCAN. A nearly gapless cell's index can be a fifth from the others'.", "check_against_measurements": {"summary": "Against measurements on chalcogenide films and glasses, this method's mean error, and its root-mean-square error in a change, were: density 3% low and 4% (32 cases, and 1 with no value); Young's modulus 14% low and 20% (32 cases); index 7% high and 11% (18 cases); dielectric constant κ 4% high and 24% (8 cases, and 2 with no value); Tauc gap 22% low and 29% (27 cases). Over amorphous materials of all sorts, they were 1% high and 2% for 50 bond lengths, and 1% high and 13% for 53 coordination numbers. Between like materials the Tauc gap did no better than predicting no change. There were too few cases to judge dielectric constant κ. No formation energy or thermal conductivity was compared.", "properties": {"density": {"bar": "met", "least_change_taken_as_resolved": "10%"}, "Young's modulus": {"bar": "missed, with an error in a change of 20%, against a bar of 13% and 44% for predicting no change", "least_change_taken_as_resolved": "22%"}, "refractive index": {"bar": "missed, with an error in a change of 11%, against a bar of 3.5% and 22% for predicting no change", "least_change_taken_as_resolved": "13%"}, "mean bond length": {"bar": "missed, with an error in a change of 2.7% among films, against a bar of 2% and 22% for predicting no change", "least_change_taken_as_resolved": "4%"}, "mean coordination number": {"bar": "missed, with an error in a change of 13% (15% among films), against a bar of 10% and 69% for predicting no change", "least_change_taken_as_resolved": "17%"}}, "failed": {"Tauc gap, between like materials": "an error in a change of 29%, against a bar of 9% and 24% for predicting no change"}}, "atoms_in_the_cell": {"Ge": 11, "Se": 52, "Te": 37}, "density_g_per_cm3": 4.947, "youngs_modulus_gpa": 16.694, "mean_coordination": 2.24, "mean_bond_length_angstrom": 2.53, "formation_energy_ev_per_atom": -0.003, "bulk_modulus_gpa": 13.358, "shear_modulus_gpa": 6.462, "failures": [], "structure_from_the_learned_potential": {"cubic_cell_side_angstrom": 14.814, "positions_angstrom": {"Ge": [[13.367, 3.933, 9.92], [13.794, 9.535, 10.618], [7.743, 12.454, 5.266], [1.779, 13.776, 6.754], [8.759, 0.934, 5.376], [0.935, 6.585, 9.747], [11.422, 7.538, 3.264], [0.381, 7.042, 2.893], [4.576, 3.908, 9.431], [3.947, 0.125, 9.872], [2.697, 4.571, 1.893]], "Se": [[2.585, 1.193, 4.174], [0.794, 3.585, 2.891], [5.166, 14.234, 0.528], [6.548, 11.985, 3.289], [6.004, 13.722, 10.324], [3.077, 4.186, 11.321], [2.779, 8.543, 5.189], [13.401, 4.128, 7.611], [0.662, 8.85, 9.072], [11.294, 3.29, 10.901], [6.151, 8.185, 3.72], [1.962, 6.696, 1.113], [4.586, 4.687, 3.325], [8.096, 8.226, 9.483], [13.075, 12.334, 2.685], [9.1, 0.715, 11.74], [10.138, 11.217, 0.542], [4.495, 9.848, 4.199], [0.702, 5.298, 4.494], [11.984, 9.784, 0.721], [13.799, 6.038, 10.946], [12.133, 9.654, 4.089], [10.345, 1.231, 7.169], [0.713, 9.07, 4.084], [3.556, 14.096, 5.154], [7.724, 10.801, 6.952], [0.346, 12.041, 6.17], [13.667, 13.378, 0.678], [10.042, 12.687, 4.717], [13.257, 1.25, 2.73], [13.813, 10.539, 14.124], [4.349, 1.832, 8.243], [12.418, 13.011, 7.765], [7.078, 2.848, 0.548], [2.63, 13.166, 8.909], [3.089, 3.032, 0.099], [11.579, 9.226, 9.836], [0.254, 2.381, 10.611], [6.715, 4.23, 10.382], [6.9, 14.521, 6.14], [11.058, 6.12, 5.159], [14.176, 8.62, 12.799], [14.22, 11.909, 10.558], [3.292, 1.063, 11.856], [8.02, 3.068, 4.693], [9.731, 14.673, 3.492], [2.488, 10.191, 0.505], [13.143, 6.819, 1.721], [2.778, 6.568, 11.274], [8.454, 10.636, 11.779], [9.388, 7.362, 2.135], [12.46, 7.082, 6.805]], "Te": [[7.16, 6.896, 12.909], [13.718, 0.194, 8.879], [10.839, 11.374, 11.3], [4.166, 5.661, 7.559], [6.0, 1.21, 2.13], [11.141, 3.63, 14.538], [13.854, 1.277, 12.633], [5.163, 11.623, 12.679], [8.031, 6.86, 7.325], [13.904, 3.384, 14.36], [11.668, 9.524, 6.64], [1.143, 12.08, 12.399], [9.796, 13.593, 13.355], [2.605, 14.219, 0.659], [5.178, 3.977, 13.845], [9.687, 4.751, 7.935], [5.07, 10.071, 0.312], [1.333, 4.98, 7.731], [3.148, 10.371, 11.385], [5.709, 7.883, 10.409], [2.239, 12.03, 2.251], [10.208, 5.592, 10.96], [8.572, 9.402, 14.068], [10.642, 6.189, 13.791], [13.955, 14.052, 4.459], [0.418, 1.207, 6.799], [9.711, 3.313, 2.691], [4.453, 8.867, 7.956], [10.184, 13.884, 8.578], [12.161, 3.17, 3.986], [3.811, 3.242, 5.309], [5.367, 11.474, 7.82], [8.057, 9.772, 2.901], [4.997, 7.167, 14.573], [11.638, 0.127, 0.301], [8.013, 2.709, 8.772], [6.587, 0.718, 12.106]]}}, "structure_relaxed_by_dft": {"cubic_cell_side_angstrom": 14.785, "positions_angstrom": {"Ge": [[13.378, 4.008, 9.878], [13.869, 9.833, 10.633], [7.687, 12.208, 5.222], [1.742, 13.552, 6.637], [8.723, 0.757, 5.421], [0.815, 6.771, 9.703], [11.58, 7.547, 3.171], [0.551, 6.879, 2.979], [4.291, 4.026, 9.483], [3.913, 0.18, 9.691], [3.002, 4.448, 2.06]], "Se": [[2.833, 0.989, 4.19], [1.056, 3.35, 2.824], [5.023, 14.03, 0.582], [6.495, 11.851, 3.232], [6.311, 14.582, 9.749], [3.037, 4.697, 11.454], [2.78, 8.111, 5.501], [13.398, 4.328, 7.586], [0.372, 8.95, 8.834], [11.269, 3.26, 10.709], [5.627, 8.117, 3.128], [2.354, 6.638, 1.4], [4.898, 4.392, 3.483], [8.319, 8.213, 9.394], [12.825, 12.448, 2.087], [8.809, 1.214, 11.899], [10.044, 11.1, 0.29], [4.51, 9.477, 4.794], [0.694, 5.0, 4.463], [11.777, 9.474, 0.407], [13.845, 6.01, 11.096], [12.416, 9.69, 3.894], [10.264, 1.222, 7.163], [0.764, 8.798, 4.394], [3.526, 13.685, 5.029], [7.739, 10.534, 6.915], [0.321, 11.773, 6.36], [13.135, 13.779, 0.191], [10.008, 12.475, 4.81], [13.281, 1.3, 2.845], [13.752, 10.447, 14.264], [3.21, 2.091, 8.492], [12.383, 13.007, 7.754], [7.196, 2.29, 0.523], [2.691, 13.125, 8.84], [3.259, 3.021, 0.127], [11.579, 9.559, 10.025], [0.347, 2.491, 10.518], [6.401, 3.67, 10.449], [6.829, 14.277, 6.118], [11.127, 6.26, 5.154], [14.44, 8.828, 12.736], [14.216, 12.209, 10.573], [3.521, 0.397, 12.018], [7.946, 2.892, 4.723], [9.723, 14.453, 3.564], [2.415, 9.908, 0.527], [13.334, 6.795, 1.67], [2.758, 6.992, 11.118], [8.48, 11.324, 11.348], [9.631, 7.327, 1.943], [12.459, 7.345, 6.801]], "Te": [[7.885, 5.958, 12.761], [13.745, 0.232, 8.703], [10.954, 11.815, 11.181], [4.254, 5.699, 7.56], [5.783, 1.117, 2.196], [10.943, 3.638, 14.373], [14.198, 1.561, 12.725], [5.151, 11.341, 12.862], [8.059, 7.0, 7.182], [13.708, 3.651, 14.407], [11.642, 9.709, 6.326], [1.002, 12.79, 12.558], [9.589, 14.148, 13.405], [2.445, 13.935, 0.737], [5.432, 3.791, 13.888], [9.414, 4.638, 7.727], [4.981, 9.736, 0.462], [1.293, 5.171, 7.687], [2.878, 10.843, 11.536], [6.158, 8.01, 10.758], [2.204, 11.714, 2.314], [10.133, 5.554, 10.5], [8.376, 9.932, 13.54], [10.546, 6.353, 13.541], [13.77, 13.87, 4.19], [0.363, 1.012, 6.441], [9.631, 3.253, 2.786], [4.433, 9.155, 8.832], [10.255, 13.942, 8.847], [12.087, 3.24, 4.054], [3.974, 3.043, 5.488], [5.607, 11.484, 8.059], [7.778, 9.545, 2.795], [5.635, 6.641, 14.543], [11.138, 0.604, 0.641], [7.836, 2.463, 8.671], [6.248, 0.3, 12.271]]}}, "run_times": ["melt and quench on a learned NEP in LAMMPS, and an anneal on PET-MAD-S 1.6, 6 runs (100 atoms): 1,525 to 1,593 s each on 4 vCPUs (AMD EPYC).", "r²SCAN+rVV10 relaxation in VASP, 6 runs (100 atoms): 735 to 3,504 s each on 16 vCPUs (AMD EPYC, Intel Xeon).", "r²SCAN response to a field in VASP, with no result, 3 runs: 88 to 6,719 s each on 16 vCPUs (Intel Xeon).", "r²SCAN+rVV10 elastic constants in VASP, 6 runs (100 atoms): 988 to 3,037 s each on 16 vCPUs (AMD EPYC, Intel Xeon).", "HSE06 levels in VASP, 4 runs (100 atoms): 202 to 309 s each on 16 vCPUs (AMD EPYC, Intel Xeon).", "r²SCAN optical spectrum in VASP, 4 runs (100 atoms): 716 to 972 s each on 16 vCPUs (AMD EPYC, Intel Xeon).", "r²SCAN response to a field in VASP (100 atoms): 3,190 s on 16 vCPUs (AMD EPYC).", "r²SCAN+rVV10 force constants in VASP (100 atoms): 1,777 s on 16 vCPUs (AMD EPYC)."]}